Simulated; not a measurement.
{"material": "amorphous Hf₆₇Si₂₀Zr₁₃ oxynitride with 27% N", "family": "amorphous high-κ oxides", "design": {"base": "Hf", "second": "Zr", "second_percent": 13, "third": "Si", "third_percent": 20, "fourth": null, "fourth_percent": 0, "nitrogen": 27}, "nominal_atomic_percent": {"Hf": 24.26, "N": 17.22, "O": 46.57, "Si": 7.24, "Zr": 4.71}, "method": "One cell of this glass, which learned potentials quenched from the melt and DFT then relaxed. One cell's values scatter about the glass's. Springs kept the hot anions from pairing. So fast a quench leaves more disorder than a real glass has, and the composition may really crystallise or unmix. VASP then calculated the cells in r²SCAN+rVV10 at one k-point, without spin. A cell counts as relaxed if no force is over 0.15 eV/Å. A learned potential proposes how the ions follow a strain or a field, and directions in which it slides are pinned. That can leave one cell's modulus a fifth too high. The moduli are Voigt's averages, an upper bound. Neighbours are counted within 1.32 times the cation's usual distance to its three nearest anions, and their means are over the cations. The mean bond length averages each kind of bond's median. The formation energy is from the elements' crystals and molecules, whose runs had their own cutoff and k-meshes, with no correction. The electrons' responses are plain r²SCAN's. The spectrum is of independent electrons on a finer mesh, with the empty bands raised by HSE06's shift. Tauc's line is fitted where α is 30,000 to 200,000 per cm, and no gap is given where it ends well below the cells' lowest transitions. The index is at 633 nm, from ε∞ in a finite field, with that spectrum's dispersion.", "check_against_measurements": {"summary": "Against measurements on dense films and bulk glasses of oxides and oxynitrides, this method's mean error, and its root-mean-square error in a change, were: density 1% low and 5% (45 cases); Young's modulus 18% low and 21% (29 cases); index 1% high and 3% (34 cases); dielectric constant κ 3% low and 37% (76 cases); Tauc gap 13% low and 23% (31 cases, and 1 with no value). Over amorphous materials of all sorts, they were 1% high and 2% for 50 bond lengths, and 1% high and 13% for 53 coordination numbers. No formation energy or thermal conductivity was compared.", "properties": {"density": {"bar": "met", "least_change_taken_as_resolved": "12%"}, "Young's modulus": {"bar": "missed, with an error in a change of 21% (23% among films), against a bar of 11% and 64% for predicting no change", "least_change_taken_as_resolved": "26%"}, "refractive index": {"bar": "missed, with an error in a change of 4.1% among films, against a bar of 3.5% and 19% for predicting no change", "least_change_taken_as_resolved": "7%"}, "dielectric constant κ": {"bar": "missed, with an error in a change of 37% (45% among films), against a bar of 15% and 90% for predicting no change", "least_change_taken_as_resolved": "57%"}, "Tauc gap": {"bar": "missed, with an error in a change of 23%, against a bar of 9% and 39% for predicting no change", "least_change_taken_as_resolved": "26%"}, "mean bond length": {"bar": "missed, with an error in a change of 2.7% among films, against a bar of 2% and 22% for predicting no change", "least_change_taken_as_resolved": "4%"}, "mean coordination number": {"bar": "missed, with an error in a change of 13% (15% among films), against a bar of 10% and 69% for predicting no change", "least_change_taken_as_resolved": "17%"}}}, "atoms_in_the_cell": {"Hf": 25, "N": 18, "O": 47, "Si": 7, "Zr": 5}, "density_g_per_cm3": 7.903, "youngs_modulus_gpa": 151.425, "mean_coordination": 5.676, "mean_bond_length_angstrom": 2.071, "formation_energy_ev_per_atom": -2.965, "static_dielectric_constant": 18.563, "refractive_index": 2.207, "tauc_gap_ev": 3.866, "bulk_modulus_gpa": 132.422, "shear_modulus_gpa": 57.822, "electronic_dielectric_constant": 4.661, "hse06_gap_between_levels_at_gamma_ev": 3.921, "failures": [], "structure_from_the_learned_potential": {"cubic_cell_side_angstrom": 10.886, "positions_angstrom": {"Hf": [[5.256, 7.711, 6.031], [6.567, 5.536, 0.611], [1.822, 3.023, 7.377], [7.152, 8.62, 0.909], [9.445, 1.344, 7.981], [6.125, 4.773, 4.234], [0.173, 8.305, 5.758], [9.698, 6.27, 10.187], [9.15, 10.682, 3.213], [4.959, 4.919, 7.815], [2.626, 9.726, 8.232], [5.447, 10.595, 3.704], [4.764, 2.863, 1.423], [0.745, 0.858, 5.033], [5.274, 1.207, 7.604], [1.995, 10.282, 2.241], [8.517, 7.625, 4.242], [3.052, 5.279, 5.127], [9.967, 5.023, 7.018], [0.786, 6.648, 2.499], [2.025, 6.205, 8.011], [1.746, 3.244, 2.607], [1.543, 4.327, 10.461], [7.476, 3.644, 9.399], [0.945, 1.212, 10.741]], "N": [[8.588, 4.404, 0.16], [1.28, 4.919, 6.559], [7.568, 1.001, 6.927], [6.498, 8.671, 7.483], [4.582, 6.293, 4.22], [2.85, 0.06, 4.246], [3.673, 6.401, 6.857], [7.891, 7.052, 10.806], [0.311, 3.007, 0.871], [5.728, 7.223, 1.574], [9.981, 0.933, 9.961], [2.223, 7.862, 1.643], [7.371, 2.998, 4.669], [1.678, 2.575, 4.599], [5.99, 5.616, 9.435], [9.488, 9.459, 5.117], [10.867, 5.521, 1.025], [5.397, 0.916, 5.552]], "O": [[4.038, 9.888, 1.864], [2.157, 1.323, 1.724], [0.247, 1.716, 6.896], [6.323, 6.02, 6.681], [1.949, 8.208, 4.584], [5.969, 3.561, 0.011], [5.852, 3.084, 8.085], [2.842, 8.685, 9.891], [6.41, 10.44, 1.901], [8.502, 8.822, 2.546], [3.725, 9.162, 6.53], [5.995, 4.369, 2.316], [5.717, 9.482, 10.607], [4.514, 3.973, 5.662], [0.228, 5.202, 8.958], [1.448, 10.086, 6.166], [1.158, 7.991, 7.62], [7.678, 5.89, 3.969], [8.772, 0.956, 1.581], [6.839, 8.589, 4.88], [0.752, 10.237, 0.67], [4.387, 8.916, 4.285], [3.384, 1.945, 6.88], [1.126, 10.701, 9.017], [4.126, 0.042, 8.619], [9.429, 3.773, 2.78], [2.331, 6.249, 10.215], [9.041, 3.277, 7.999], [7.561, 1.593, 9.913], [7.447, 0.238, 4.33], [8.534, 5.509, 8.508], [4.725, 1.123, 0.352], [0.296, 10.581, 3.343], [2.986, 3.778, 0.853], [9.606, 6.862, 6.194], [8.483, 9.95, 10.706], [1.462, 2.586, 9.32], [10.51, 7.342, 3.862], [9.735, 1.618, 4.301], [3.038, 4.356, 8.606], [5.011, 1.514, 3.028], [3.669, 3.528, 3.232], [0.329, 7.844, 10.533], [9.737, 4.068, 5.345], [9.473, 10.162, 7.774], [1.731, 5.233, 3.434], [9.297, 7.884, 8.884]], "Si": [[9.871, 4.061, 1.223], [9.039, 3.149, 4.243], [1.962, 7.728, 10.831], [2.847, 9.493, 5.165], [5.141, 10.536, 0.768], [7.025, 1.511, 5.373], [8.57, 0.728, 10.874]], "Zr": [[10.275, 9.537, 9.596], [7.87, 9.815, 6.473], [7.265, 7.129, 8.604], [4.166, 7.585, 2.661], [3.75, 2.059, 4.704]]}}, "structure_relaxed_by_dft": {"cubic_cell_side_angstrom": 10.874, "positions_angstrom": {"Hf": [[5.24, 7.707, 6.021], [6.562, 5.507, 0.612], [1.808, 3.021, 7.346], [7.166, 8.611, 0.92], [9.449, 1.337, 7.987], [6.121, 4.774, 4.243], [0.165, 8.293, 5.75], [9.684, 6.262, 10.18], [9.136, 10.664, 3.221], [4.938, 4.909, 7.792], [2.616, 9.719, 8.208], [5.43, 10.591, 3.713], [4.751, 2.868, 1.43], [0.75, 0.851, 5.028], [5.267, 1.214, 7.612], [1.987, 10.271, 2.236], [8.497, 7.605, 4.253], [3.03, 5.268, 5.086], [9.946, 5.028, 7.014], [0.772, 6.661, 2.486], [2.021, 6.223, 8.004], [1.718, 3.25, 2.603], [1.554, 4.32, 10.424], [7.474, 3.638, 9.374], [0.963, 1.212, 10.721]], "N": [[8.571, 4.407, 0.162], [1.265, 4.944, 6.547], [7.563, 1.008, 6.934], [6.475, 8.662, 7.467], [4.579, 6.288, 4.221], [2.855, 0.062, 4.253], [3.664, 6.397, 6.835], [7.859, 7.033, 10.785], [0.319, 3.007, 0.841], [5.754, 7.208, 1.605], [9.98, 0.932, 9.962], [2.225, 7.865, 1.633], [7.363, 2.987, 4.645], [1.682, 2.598, 4.621], [5.981, 5.597, 9.419], [9.481, 9.462, 5.112], [10.846, 5.512, 1.033], [5.393, 0.91, 5.552]], "O": [[4.035, 9.88, 1.88], [2.143, 1.334, 1.736], [0.262, 1.692, 6.886], [6.314, 6.003, 6.663], [1.95, 8.177, 4.58], [5.966, 3.537, 0.012], [5.857, 3.091, 8.062], [2.849, 8.671, 9.859], [6.402, 10.429, 1.919], [8.506, 8.803, 2.549], [3.715, 9.143, 6.526], [5.964, 4.362, 2.323], [5.721, 9.464, 10.608], [4.511, 3.971, 5.648], [0.224, 5.197, 8.945], [1.437, 10.059, 6.149], [1.13, 7.998, 7.626], [7.687, 5.862, 3.938], [8.758, 0.95, 1.584], [6.825, 8.585, 4.864], [0.773, 10.207, 0.651], [4.381, 8.9, 4.289], [3.395, 1.961, 6.882], [1.12, 10.693, 9.0], [4.103, 0.056, 8.621], [9.468, 3.753, 2.785], [2.337, 6.243, 10.197], [9.058, 3.27, 7.984], [7.569, 1.585, 9.874], [7.44, 0.234, 4.335], [8.518, 5.487, 8.504], [4.71, 1.121, 0.364], [0.297, 10.572, 3.333], [2.979, 3.788, 0.854], [9.541, 6.868, 6.179], [8.481, 9.931, 10.691], [1.474, 2.572, 9.295], [10.493, 7.332, 3.869], [9.732, 1.607, 4.31], [3.012, 4.364, 8.584], [5.008, 1.531, 3.033], [3.642, 3.542, 3.234], [0.334, 7.826, 10.52], [9.727, 4.062, 5.349], [9.468, 10.154, 7.763], [1.722, 5.239, 3.404], [9.275, 7.864, 8.882]], "Si": [[9.864, 4.05, 1.215], [9.035, 3.137, 4.244], [1.969, 7.725, 10.815], [2.846, 9.474, 5.155], [5.14, 10.523, 0.777], [7.022, 1.51, 5.376], [8.566, 0.724, 10.862]], "Zr": [[10.275, 9.52, 9.584], [7.856, 9.81, 6.471], [7.248, 7.109, 8.588], [4.168, 7.577, 2.656], [3.752, 2.067, 4.702]]}}, "run_times": ["melt and quench on the learned potential PET-MAD-S 1.6 (with VASP's single points, to correct its pressure), 6 runs (97 to 105 atoms): 3,689 to 7,613 s each on 4 vCPUs (AMD EPYC, Intel Xeon).", "r²SCAN+rVV10 relaxation in VASP, 6 runs (97 to 105 atoms): 313 to 860 s each on 16 vCPUs (AMD EPYC, Intel Xeon).", "r²SCAN response to a field in VASP, 4 runs (97 to 105 atoms): 1,372 to 1,665 s each on 16 vCPUs (AMD EPYC, Intel Xeon).", "r²SCAN+rVV10 force constants in VASP, 4 runs (97 to 105 atoms): 691 to 944 s each on 16 vCPUs (AMD EPYC, Intel Xeon).", "r²SCAN+rVV10 elastic constants in VASP, 5 runs (102 to 105 atoms): 721 to 1,225 s each on 16 vCPUs (AMD EPYC, Intel Xeon).", "HSE06 levels in VASP, 4 runs (97 to 105 atoms): 188 to 301 s each on 16 vCPUs (AMD EPYC, Intel Xeon).", "r²SCAN optical spectrum in VASP, 4 runs (97 to 105 atoms): 823 to 898 s each on 16 vCPUs (AMD EPYC).", "r²SCAN+rVV10 elastic constants in VASP, with no result: 1,111 s on 16 vCPUs (AMD EPYC)."]}